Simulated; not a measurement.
{"formula": "AgInP2Se6", "space_group": "P-31c", "property": "orbital make-up of the electronic states", "method": {"name": "r²SCAN+rVV10, with Löwdin's projections of the states", "program": "our DFT code", "known_error": "In our tests on 61 crystals, our DFT code and VASP agreed within 0.05 eV on a centre and 1 point on a share nine times in ten, but another choice of orbitals often changes a share by 10 to 60% of itself, and typically moves a centre by 0.1 eV, or by 0.3 for an early metal's d and 0.7 for a metal's p."}, "notes": ["Our DFT code projects the states on free atoms' orbitals, made orthogonal by Löwdin's method, and our own script averages over energy, so counts and shares are approximate.", "A shell's centre is the mean energy of the middle 80% of its filled states, over all its element's atoms, and its marks are the means around their 10% and 90% points. Its count includes its share of the bonds, so a formally empty shell has one too.", "The shares of the highest filled and the lowest empty state are means over any states that are degenerate with them. Those within 0.3 eV can differ, since a flatter band nearby can outweigh that state.", "The rest of the states lies in shells that aren't named, such as most elements' outer s, or in no orbital, as between the atoms. Most metals' empty p shells aren't projected on, so their neighbours' counts and shares take in part of that weight.", "These states are calculated without spin–orbit coupling, which would split In 5p and Se 4p.", "The remaining notes are on the crystal's structure and ground state.", "r²SCAN+rVV10 puts Cu's and Ag's filled d levels too high, so such a compound's gap is typically 0.6 to 1.1 eV too narrow, and can close."], "structure": {"cell": {"a": 6.492, "c": 13.416}, "sites": [["Ag", "2c", "1/3", "2/3", 0.25], ["In", "2a", 0, 0, 0.25], ["P", "4f", "1/3", "2/3", 0.6656], ["Se", "12i", 0.0159, 0.3373, 0.6183]], "relaxed_in": "r²SCAN+rVV10", "starting_structure": "a measured one from the Crystallography Open Database"}, "values": {"filled_shells": {"Ag 4d": {"electrons_per_atom": 9.9, "centre_eV": -3.09, "lower_mark_eV": -3.8, "upper_mark_eV": -1.4}, "In 5s": {"electrons_per_atom": 1.0, "centre_eV": -6.19, "lower_mark_eV": -11.9, "upper_mark_eV": -3.4}, "In 5p": {"electrons_per_atom": 1.7, "centre_eV": null, "lower_mark_eV": null, "upper_mark_eV": -1.9}, "P 3p": {"electrons_per_atom": 3.0, "centre_eV": null, "lower_mark_eV": null, "upper_mark_eV": -2.8}, "Se 4p": {"electrons_per_atom": 4.4, "centre_eV": -2.83, "lower_mark_eV": -6.3, "upper_mark_eV": -0.6}}, "shares_within_0.3_eV_of_the_valence_band_top_percent": {"Se 4p": 77, "Ag 4d": 18, "P 3p": 2, "the rest": 3}, "shares_within_0.3_eV_of_the_conduction_band_bottom_percent": {"Se 4p": 38, "In 5s": 31, "P 3p": 3, "In 5p": 1, "the rest": 26}, "shares_of_the_highest_filled_state_percent": {"Se 4p": 82, "Ag 4d": 14, "P 3p": 1, "the rest": 3}, "shares_of_the_lowest_empty_state_percent": {"Se 4p": 34, "In 5s": 32, "P 3p": 3, "Ag 4d": 1, "the rest": 30}}, "ground_state": {"method": "r²SCAN+rVV10", "program": "our DFT code", "energy_above_hull_meV_per_atom": 0, "magnetic_order": "none"}, "notes_on_the_results": {"notes": ["Part of In 5p lies far down, among the s bands, which pull its lower mark down to −14.3 eV, and can pull its centre too, which comes out at −6.08 eV, so neither is given as a value.", "Part of P 3p lies far down, among the s bands, which pull its lower mark down to −13.5 eV, and can pull its centre too, which comes out at −6.71 eV, so neither is given as a value.", "Energies are from the valence-band top, and states are counted down to −12 eV, or −17 for In 5s, In 5p, P 3p and Se 4p. A shell may have gaps between its marks, so its centre is a mean and needn't be a level. Weight in a distant band can pull a mark far out, and the centre too."]}, "run_times": {"this_property": ["Our DFT code, r²SCAN+rVV10 single point with density of states (20 atoms, 75 k-points, 500-point k-mesh for the density of states): 31 s on 16 vCPUs (AMD EPYC)."]}}